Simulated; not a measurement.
{"material": "amorphous Ta₇₈Zr₂₂ oxide", "family": "optical oxide films and glasses", "design": {"base": "Ta", "second": "Zr", "second_percent": 22, "third": null, "third_percent": 0, "fourth": null, "fourth_percent": 0}, "nominal_atomic_percent": {"O": 70.5, "Ta": 23.01, "Zr": 6.49}, "method": "One cell of this glass, which learned potentials quenched from the melt and DFT then relaxed. One cell's values scatter about the glass's. Springs kept the hot anions from pairing. So fast a quench leaves more disorder than a real glass has, and the composition may really crystallise or unmix. VASP then calculated the cells in r²SCAN+rVV10 at one k-point, without spin. A cell counts as relaxed if no force is over 0.15 eV/Å. A learned potential proposes how the ions follow a strain or a field, and directions in which it slides are pinned. That can leave one cell's modulus a fifth too high. The moduli are Voigt's averages, an upper bound. Neighbours are counted within 1.32 times the cation's usual distance to its three nearest anions, and their means are over the cations. The mean bond length averages each kind of bond's median. The formation energy is from the elements' crystals and molecules, whose runs had their own cutoff and k-meshes, with no correction. The electrons' responses are plain r²SCAN's. The spectrum is of independent electrons on a finer mesh, with the empty bands raised by HSE06's shift. Tauc's line is fitted where α is 30,000 to 200,000 per cm, and no gap is given where it ends well below the cells' lowest transitions. The index is at 633 nm, from ε∞ in a finite field, with that spectrum's dispersion.", "check_against_measurements": {"summary": "Against measurements on dense films and bulk glasses of oxides and oxynitrides, this method's mean error, and its root-mean-square error in a change, were: density 1% low and 5% (45 cases); Young's modulus 18% low and 21% (29 cases); index 1% high and 3% (34 cases); dielectric constant κ 3% low and 37% (76 cases); Tauc gap 13% low and 23% (31 cases, and 1 with no value). Over amorphous materials of all sorts, they were 1% high and 2% for 50 bond lengths, and 1% high and 13% for 53 coordination numbers. No formation energy or thermal conductivity was compared.", "properties": {"density": {"bar": "met", "least_change_taken_as_resolved": "12%"}, "Young's modulus": {"bar": "missed, with an error in a change of 21% (23% among films), against a bar of 11% and 64% for predicting no change", "least_change_taken_as_resolved": "26%"}, "refractive index": {"bar": "missed, with an error in a change of 4.1% among films, against a bar of 3.5% and 19% for predicting no change", "least_change_taken_as_resolved": "7%"}, "dielectric constant κ": {"bar": "missed, with an error in a change of 37% (45% among films), against a bar of 15% and 90% for predicting no change", "least_change_taken_as_resolved": "57%"}, "Tauc gap": {"bar": "missed, with an error in a change of 23%, against a bar of 9% and 39% for predicting no change", "least_change_taken_as_resolved": "26%"}, "mean bond length": {"bar": "missed, with an error in a change of 2.7% among films, against a bar of 2% and 22% for predicting no change", "least_change_taken_as_resolved": "4%"}, "mean coordination number": {"bar": "missed, with an error in a change of 13% (15% among films), against a bar of 10% and 69% for predicting no change", "least_change_taken_as_resolved": "17%"}}}, "atoms_in_the_cell": {"O": 69, "Ta": 22, "Zr": 7}, "density_g_per_cm3": 6.882, "youngs_modulus_gpa": 73.512, "mean_coordination": 5.69, "mean_bond_length_angstrom": 1.995, "formation_energy_ev_per_atom": -3.13, "bulk_modulus_gpa": 62.131, "shear_modulus_gpa": 28.213, "failures": [], "structure_from_the_learned_potential": {"cubic_cell_side_angstrom": 11.172, "positions_angstrom": {"O": [[1.832, 2.763, 9.514], [3.935, 2.195, 6.232], [6.513, 2.281, 2.785], [0.345, 6.341, 10.802], [1.783, 7.412, 1.803], [2.772, 10.034, 2.119], [8.647, 6.621, 9.428], [3.264, 1.502, 0.879], [7.825, 10.051, 9.983], [8.551, 0.37, 7.666], [1.985, 7.049, 5.885], [3.246, 8.48, 7.397], [2.766, 4.497, 6.787], [4.338, 0.72, 3.423], [6.775, 7.784, 10.511], [2.272, 8.88, 9.803], [4.805, 9.572, 10.099], [5.912, 8.641, 1.889], [6.322, 6.968, 5.213], [4.938, 6.23, 7.377], [11.111, 4.26, 6.138], [1.493, 2.312, 4.39], [8.455, 0.145, 3.486], [10.614, 0.579, 5.845], [1.736, 8.775, 4.056], [0.094, 2.833, 0.886], [3.943, 4.279, 9.053], [8.58, 1.003, 0.321], [10.106, 5.149, 3.309], [1.033, 0.548, 11.078], [9.555, 2.444, 9.712], [2.505, 4.063, 0.723], [0.544, 9.16, 0.252], [5.091, 4.491, 4.942], [8.048, 8.457, 3.756], [5.213, 3.268, 0.232], [9.562, 6.771, 5.107], [2.199, 4.942, 4.142], [6.915, 1.709, 5.459], [0.817, 9.823, 7.71], [10.947, 9.256, 5.629], [8.584, 4.361, 0.256], [2.196, 6.469, 8.952], [0.031, 10.726, 2.901], [8.585, 9.847, 5.851], [9.465, 2.829, 4.886], [6.904, 8.354, 7.432], [6.065, 5.783, 1.048], [4.179, 7.942, 3.965], [1.31, 2.145, 7.136], [8.713, 6.946, 1.16], [4.105, 3.378, 2.607], [7.533, 5.89, 3.287], [7.972, 4.82, 6.086], [5.985, 3.616, 7.428], [6.846, 1.814, 9.136], [4.115, 5.921, 2.629], [10.511, 8.284, 2.851], [4.387, 1.899, 8.705], [5.737, 9.824, 4.897], [2.778, 10.414, 5.63], [5.823, 0.321, 0.888], [9.008, 2.697, 2.413], [3.514, 6.288, 0.039], [2.544, 0.041, 8.972], [10.405, 11.005, 9.174], [5.105, 10.773, 7.538], [6.603, 4.935, 9.701], [9.552, 8.772, 8.122]], "Ta": [[2.935, 2.895, 7.925], [7.994, 1.866, 3.857], [1.029, 9.35, 2.129], [1.822, 7.23, 10.893], [1.636, 9.016, 6.099], [0.186, 2.326, 5.659], [1.785, 2.405, 0.147], [7.049, 8.728, 5.492], [7.671, 5.989, 11.006], [3.046, 6.306, 7.398], [0.962, 10.381, 9.842], [9.168, 6.791, 3.014], [9.425, 2.722, 0.612], [8.535, 0.929, 9.532], [4.216, 4.857, 1.041], [10.044, 10.39, 7.2], [7.947, 8.316, 8.983], [3.821, 9.909, 8.585], [4.915, 1.619, 1.9], [5.578, 3.416, 9.487], [9.652, 4.911, 5.19], [6.112, 5.172, 6.259]], "Zr": [[3.785, 9.974, 3.92], [6.264, 9.659, 0.24], [5.737, 1.474, 7.012], [9.731, 9.832, 4.015], [3.315, 3.395, 4.467], [5.861, 6.977, 2.936], [2.513, 6.811, 3.643]]}}, "structure_relaxed_by_dft": {"cubic_cell_side_angstrom": 11.136, "positions_angstrom": {"O": [[1.784, 2.746, 9.465], [3.938, 2.158, 6.221], [6.47, 2.296, 2.774], [0.317, 6.252, 10.819], [1.772, 7.397, 1.798], [2.789, 9.989, 2.086], [8.633, 6.598, 9.397], [3.244, 1.484, 0.832], [7.82, 10.033, 9.951], [8.493, 0.38, 7.629], [1.981, 6.995, 5.876], [3.252, 8.408, 7.385], [2.725, 4.433, 6.749], [4.271, 0.766, 3.411], [6.757, 7.774, 10.484], [2.267, 8.853, 9.755], [4.803, 9.525, 10.094], [5.895, 8.636, 1.928], [6.293, 6.948, 5.184], [4.918, 6.198, 7.348], [11.095, 4.22, 6.117], [1.489, 2.267, 4.346], [8.396, 0.137, 3.463], [10.525, 0.541, 5.743], [1.743, 8.757, 4.044], [0.107, 2.854, 0.956], [3.895, 4.266, 8.997], [8.579, 1.002, 0.327], [10.122, 5.154, 3.285], [0.982, 0.541, 11.073], [9.547, 2.469, 9.687], [2.492, 4.063, 0.687], [0.533, 9.098, 0.223], [5.085, 4.455, 4.902], [8.042, 8.426, 3.761], [5.209, 3.257, 0.223], [9.567, 6.762, 5.111], [2.21, 4.889, 4.126], [6.893, 1.72, 5.444], [0.836, 9.833, 7.683], [10.921, 9.203, 5.629], [8.531, 4.358, 0.26], [2.129, 6.434, 8.934], [0.055, 10.722, 2.895], [8.562, 9.806, 5.847], [9.434, 2.829, 4.851], [6.882, 8.321, 7.406], [6.051, 5.772, 1.072], [4.158, 7.909, 3.954], [1.284, 2.041, 7.091], [8.678, 6.974, 1.155], [4.078, 3.382, 2.568], [7.544, 5.854, 3.297], [7.96, 4.818, 6.086], [5.964, 3.604, 7.401], [6.829, 1.825, 9.107], [4.087, 5.905, 2.622], [10.497, 8.285, 2.848], [4.381, 1.894, 8.687], [5.719, 9.833, 4.875], [2.804, 10.367, 5.637], [5.814, 0.339, 0.873], [8.95, 2.723, 2.405], [3.493, 6.298, 0.045], [2.562, 0.064, 8.978], [10.367, 11.013, 9.119], [5.108, 10.713, 7.547], [6.53, 4.987, 9.667], [9.546, 8.742, 8.094]], "Ta": [[2.898, 2.835, 7.882], [7.948, 1.868, 3.843], [1.036, 9.334, 2.105], [1.773, 7.193, 10.854], [1.651, 8.967, 6.085], [0.176, 2.292, 5.61], [1.757, 2.403, 0.141], [7.02, 8.709, 5.465], [7.641, 5.988, 10.967], [3.023, 6.24, 7.397], [0.968, 10.359, 9.8], [9.163, 6.781, 2.995], [9.41, 2.734, 0.62], [8.533, 0.939, 9.502], [4.203, 4.851, 1.032], [10.013, 10.365, 7.171], [7.933, 8.299, 8.95], [3.808, 9.844, 8.586], [4.881, 1.637, 1.869], [5.551, 3.43, 9.438], [9.638, 4.901, 5.173], [6.093, 5.152, 6.229]], "Zr": [[3.792, 9.945, 3.902], [6.272, 9.638, 0.269], [5.756, 1.44, 7.031], [9.723, 9.84, 4.02], [3.317, 3.329, 4.449], [5.839, 6.942, 2.94], [2.48, 6.765, 3.632]]}}, "run_times": ["melt and quench on the learned potential PET-MAD-S 1.6 (with VASP's single points, to correct its pressure), 6 runs (98 to 102 atoms): 5,098 to 7,630 s each on 4 vCPUs (AMD EPYC, Intel Xeon).", "r²SCAN+rVV10 relaxation in VASP, 6 runs (98 to 102 atoms): 489 to 3,289 s each on 16 vCPUs (AMD EPYC, Intel Xeon).", "r²SCAN response to a field in VASP, 4 runs (98 to 102 atoms): 1,272 to 2,618 s each on 16 vCPUs (AMD EPYC, Intel Xeon).", "r²SCAN+rVV10 force constants in VASP, 4 runs (98 to 102 atoms): 349 to 826 s each on 16 vCPUs (AMD EPYC, Intel Xeon).", "r²SCAN+rVV10 elastic constants in VASP, 6 runs (98 to 102 atoms): 988 to 1,439 s each on 16 vCPUs (AMD EPYC, Intel Xeon).", "HSE06 levels in VASP, 4 runs (98 to 102 atoms): 282 to 401 s each on 16 vCPUs (AMD EPYC).", "r²SCAN optical spectrum in VASP, 4 runs (98 to 102 atoms): 492 to 1,250 s each on 16 vCPUs (AMD EPYC, Intel Xeon).", "r²SCAN response to a field in VASP (again, by damped steps, as the Born charges had missed their sum rule) (98 atoms): 3,393 s on 16 vCPUs (AMD EPYC)."]}